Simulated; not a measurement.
{"formula": "BaSn2BrF5", "space_group": "P4/nmm", "property": "electric field gradients and quadrupole couplings", "method": {"name": "r²SCAN", "program": "dft", "known_error": "In our tests on 74 crystals, 83 quadrupole couplings of various elements lay typically 10% from the measured ones, and within 25% four times in five, though small ones can be far off."}, "notes": ["The gradients are for atoms at rest. Vzz is the tensor's principal value of largest size. A coupling is the size of eQVzz/h, for the isotope's tabulated quadrupole moment Q (Stone, IAEA, INDC(NDS)-0833, 2021). A site's number counts its element's sites in the structure's order.", "Spin–orbit coupling is left out, which can move the gradients at and beside Sn. In our tests it moved some heavy elements' by next to nothing, and Bi's in Bi₂Se₃ by over half.", "The remaining notes are on the crystal's structure and ground state.", "The gap of a halide in r²SCAN is typically 25 to 35% too narrow, by our tests."], "structure": {"origin_choice": 2, "cell": {"a": 5.865, "c": 9.553}, "sites": [["Ba", "2a", 0.75, 0.25, 0], ["Sn", "2c", 0.25, 0.25, 0.2747], ["Sn", "2c", 0.25, 0.25, 0.6751], ["Br", "2b", 0.75, 0.25, 0.5], ["F", "2c", 0.25, 0.25, 0.0464], ["F", "8j", 0.0169, 0.0169, 0.8098]], "relaxed_in": "r²SCAN", "starting_structure": "a calculated one from the Open Quantum Materials Database"}, "values": {"sites": {"Ba": {"Vzz_1e21_V_per_m2": -2.78, "asymmetry": 0.0, "isotope": "137Ba", "quadrupole_coupling_size_MHz": 15.9, "highest_NQR_line_MHz": 7.94}, "Sn1": {"Vzz_1e21_V_per_m2": -16.3, "asymmetry": 0.0}, "Sn2": {"Vzz_1e21_V_per_m2": -4.53, "asymmetry": 0.0}, "Br": {"Vzz_1e21_V_per_m2": -1.29, "asymmetry": 0.0, "Vzz_axis": "along c", "isotope": "79Br", "quadrupole_coupling_size_MHz": 9.66, "highest_NQR_line_MHz": 4.83}, "F1": {"Vzz_1e21_V_per_m2": 5.44, "asymmetry": 0.0}, "F2": {"Vzz_1e21_V_per_m2": 4.61, "asymmetry": 0.46}}}, "ground_state": {"method": "r²SCAN", "program": "dft", "energy_above_hull_meV_per_atom": 0, "magnetic_order": "none"}, "notes_on_the_results": {"notes": ["By Löwdin's projections, Br's p orbital along the axis of Vzz holds 1.84 electrons, and the two across it 1.82 each on average. These counts move charge from anions to cations, so they compare only between sites with like neighbours, and to about 0.03 electron. In our tests an imbalance of under 0.2 electron followed the gradient poorly."]}, "run_times": {"this_property": ["r²SCAN single point with electric field gradients (18 atoms, 128 k-points): 28 s on 4 vCPUs (Intel Xeon).", "r²SCAN single point (18 atoms, 128 k-points): 38 s on 4 vCPUs (Intel Xeon).", "Together these used 4.4 vCPU-minutes."]}}